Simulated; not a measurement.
{"material": "Ni(001) on ZrO₂(001) (tetragonal zirconia structure)", "family": "metal films on oxides and halides", "design": {"metal": "Ni(001)", "substrate": "t-ZrO2(001)"}, "interface": "Ni(001) on ZrO₂(001) (tetragonal zirconia structure)", "metal_structure": "fcc", "model": "A clean film on a clean face, at 0 K. It is strained to a common cell with at least six of its atoms to a layer, and never to a smaller one or a multiple of that, even where the two lattices match, so it usually meets the face at many different sites. The work of adhesion is the work to part them, or twice the metal's surface energy if that is less. The contact angle follows from it by the Young–Dupré equation.", "method": "r²SCAN+rVV10 with PAW at 450 eV, in the DFT code. The learned potential PET-MAD searched for the face's reconstruction and the film's placing, and DFT relaxed the lowest that it found, with the ceramic's lower half held and the film's outer layers rigid. There is no dipole correction. Each material's crystal and surface energy, and an insulator's band edges, were calculated once beforehand, and aren't among this design's timed runs.", "check_against_measurements": {"summary": "The work of adhesion was compared with published wetting, mostly read at second hand (Harding 1970, Ogino 1973, Li 1992, Gladkikh 2015, and others). Nearly all is of liquid drops, whose works were divided by 0.78, the median ratio of the liquids' measured tensions to the calculated surface energies. On 46 pairs, changes were 0.73 J/m² off, against 0.84 for predicting none, but changes of substrate alone were no better than predicting none, and Fe, Co and Ni on silica came out about 1 J/m² too low. So the least change is supported only for a change of metal. A single contact angle, fitted to all pairs, does better, at 0.60. Pairs that reacted in the laboratory were left out, though some are allowed here, such as Ti on MgO. The angle was not scored, and the height and the barrier are unchecked. Three pairs that were found later, on Y₂O₃ and BaTiO₃, were missed by 0.4 to 0.6 J/m², and leave those figures nearly as they are. Only 16 of the listed crystals were compared, so the rest are unchecked, as are films of Sb, Bi and compounds.", "properties": {"work of adhesion": {"bar": "missed, with an error in a change of 0.73 J/m² where at most 0.45 was allowed, and 73% of signs right where 80% were needed", "least_change_taken_as_resolved": "0.8 J/m²"}}, "failed": {"a work of adhesion's change between two substrates": "an error in a change of 0.68 J/m², against a bar of 0.45 and 0.60 for predicting no change"}}, "warnings": ["The pair was screened for reactions by a potential with no spin, which can miss this metal's."], "work_of_adhesion_J_per_m2": 1.76, "work_to_part_J_per_m2": 1.76, "work_to_part_before_sides_relax_J_per_m2": 2.2, "work_to_part_by_PET_MAD_J_per_m2": 1.36, "given_back_as_sides_relax_J_per_m2": {"film": 0.1, "ceramic": 0.34}, "contact_angle_degrees": 113, "metal_surface_energy_J_per_m2": 2.91, "ceramic_surface_energy_mean_of_both_faces_J_per_m2": 1.67, "first_layer_above_highest_ceramic_atom_angstrom": 1.57, "first_layer_to_nearest_ceramic_atom": {"Ni–O": {"least_angstrom": 1.92, "mean_angstrom": 2.21, "film_atoms": 9, "film_atoms_near_the_least": 7, "near_means_within_angstrom": 0.35}, "Ni–Zr": {"least_angstrom": 2.71, "mean_angstrom": 3.01, "film_atoms": 9, "film_atoms_near_the_least": 4, "near_means_within_angstrom": 0.35}}, "in_the_top_angstrom_of_a_cell_of_the_bare_face": "1 O and 1 Zr", "area_angstrom2": 51.7, "film_principal_strains": [-0.0226, -0.0226], "angle_as_laid_between_film_shortest_in_plane_bond_and_face_shortest_repeat_degrees": 0.0, "k_mesh": [4, 4, 1], "electron_barrier_with_HSE06_edges_eV": 1.35, "ceramic_HSE06_gap_on_its_mesh_eV": 5.71, "barrier_range_over_the_middle_atoms_eV": 0.35, "barrier_definition": "The bulk's HSE06 conduction edge, lined up on the electrostatic potential at the slab's middle atoms, less the slab's r²SCAN+rVV10 Fermi level. The range is the span of those atoms' line-ups. That span is between single sites of a thin, relaxed slab, and isn't the mean's error. In 173 test designs the innermost atoms alone moved the mean by at most about 0.25 eV.", "bulk_HSE06_and_r2SCAN_edges_seconds_on_16_CPUs": 43, "structure_relaxed_by_PET_MAD": {"cell_angstrom": [[7.187, 0.0, 0.0], [0.0, 7.187, 0.0], [0.0, 0.0, 27.671]], "elements": ["O", "O", "O", "O", "Zr", "Zr", "Zr", "Zr", "O", "O", "O", "O", "O", "O", "O", "O", "Zr", "Zr", "Zr", "Zr", "O", "O", "O", "O", "O", "O", "O", "O", "Zr", "Zr", "Zr", "Zr", "O", "O", "O", "O", "O", "O", "O", "O", "Zr", "Zr", "Zr", "Zr", "O", "O", "O", "O", "Ni", "Ni", "Ni", "Ni", "Ni", "Ni", "Ni", "Ni", "Ni", "Ni", "Ni", "Ni", "Ni", "Ni", "Ni", "Ni", "Ni", "Ni", "Ni", "Ni", "Ni", "Ni", "Ni", "Ni", "Ni", "Ni", "Ni", "Ni", "Ni", "Ni", "Ni", "Ni", "Ni", "Ni", "Ni", "Ni"], "positions_angstrom": [[1.761, 7.185, 5.5], [1.761, 3.592, 5.5], [5.355, 7.185, 5.5], [5.355, 3.592, 5.5], [7.15, 7.185, 6.444], [7.15, 3.592, 6.444], [3.556, 7.185, 6.444], [3.556, 3.592, 6.444], [7.156, 1.795, 7.387], [7.156, 5.389, 7.387], [3.563, 1.795, 7.387], [3.563, 5.389, 7.387], [1.775, 7.186, 8.101], [1.775, 3.592, 8.101], [5.368, 7.186, 8.101], [5.368, 3.592, 8.101], [1.798, 1.796, 9.085], [1.798, 5.389, 9.085], [5.391, 1.796, 9.085], [5.391, 5.389, 9.085], [0.0, 1.797, 10.118], [0.0, 5.39, 10.118], [3.594, 1.797, 10.118], [3.594, 5.39, 10.118], [1.801, -0.005, 10.726], [1.78, 3.587, 10.776], [5.378, -0.006, 10.768], [5.4, 3.589, 10.731], [0.018, 7.151, 11.67], [-0.011, 3.555, 11.762], [3.583, 7.15, 11.754], [3.613, 3.559, 11.672], [7.083, 1.708, 12.756], [7.084, 5.413, 12.756], [3.485, 1.818, 12.736], [3.486, 5.304, 12.737], [1.81, 7.152, 13.377], [1.504, 3.559, 13.474], [5.122, 7.153, 13.451], [5.418, 3.559, 13.39], [1.718, 1.749, 14.339], [1.713, 5.368, 14.339], [5.338, 1.764, 14.342], [5.336, 5.354, 14.342], [7.117, 1.41, 15.36], [7.113, 5.723, 15.358], [3.522, 2.147, 15.267], [3.519, 4.978, 15.27], [8.317, 8.383, 16.886], [8.313, 5.941, 16.884], [8.297, 10.756, 17.004], [5.915, 8.387, 16.893], [5.911, 5.942, 16.89], [5.929, 10.758, 16.99], [10.708, 8.315, 16.827], [10.704, 6.006, 16.825], [10.707, 10.753, 16.704], [9.525, 9.559, 18.643], [9.507, 7.162, 18.61], [9.523, 4.766, 18.644], [7.112, 9.55, 18.704], [7.113, 7.164, 18.684], [7.111, 4.778, 18.704], [4.701, 9.561, 18.642], [4.716, 7.163, 18.612], [4.7, 4.765, 18.643], [8.31, 8.36, 20.438], [8.31, 5.964, 20.438], [8.31, 10.756, 20.438], [5.914, 8.36, 20.438], [5.914, 5.964, 20.438], [5.914, 10.756, 20.438], [10.706, 8.36, 20.438], [10.706, 5.964, 20.438], [10.706, 10.756, 20.438], [9.508, 9.558, 22.172], [9.508, 7.162, 22.172], [9.508, 4.767, 22.172], [7.112, 9.558, 22.172], [7.112, 7.162, 22.172], [7.112, 4.767, 22.172], [4.717, 9.558, 22.172], [4.717, 7.162, 22.172], [4.717, 4.767, 22.172]]}, "structure_relaxed_by_DFT": {"cell_angstrom": [[7.187, 0.0, 0.0], [0.0, 7.187, 0.0], [0.0, 0.0, 27.671]], "elements": ["O", "O", "O", "O", "Zr", "Zr", "Zr", "Zr", "O", "O", "O", "O", "O", "O", "O", "O", "Zr", "Zr", "Zr", "Zr", "O", "O", "O", "O", "O", "O", "O", "O", "Zr", "Zr", "Zr", "Zr", "O", "O", "O", "O", "O", "O", "O", "O", "Zr", "Zr", "Zr", "Zr", "O", "O", "O", "O", "Ni", "Ni", "Ni", "Ni", "Ni", "Ni", "Ni", "Ni", "Ni", "Ni", "Ni", "Ni", "Ni", "Ni", "Ni", "Ni", "Ni", "Ni", "Ni", "Ni", "Ni", "Ni", "Ni", "Ni", "Ni", "Ni", "Ni", "Ni", "Ni", "Ni", "Ni", "Ni", "Ni", "Ni", "Ni", "Ni"], "positions_angstrom": [[1.761, 7.185, 5.5], [1.761, 3.592, 5.5], [5.355, 7.185, 5.5], [5.355, 3.592, 5.5], [7.15, 7.185, 6.444], [7.15, 3.592, 6.444], [3.556, 7.185, 6.444], [3.556, 3.592, 6.444], [7.156, 1.795, 7.387], [7.156, 5.389, 7.387], [3.563, 1.795, 7.387], [3.563, 5.389, 7.387], [1.775, 7.186, 8.101], [1.775, 3.592, 8.101], [5.368, 7.186, 8.101], [5.368, 3.592, 8.101], [1.798, 1.796, 9.085], [1.798, 5.389, 9.085], [5.391, 1.796, 9.085], [5.391, 5.389, 9.085], [0.0, 1.797, 10.118], [0.0, 5.39, 10.118], [3.594, 1.797, 10.118], [3.594, 5.39, 10.118], [1.795, -0.001, 10.711], [1.785, 3.592, 10.732], [5.383, -0.001, 10.733], [5.393, 3.592, 10.708], [0.008, 7.179, 11.686], [-0.01, 3.585, 11.756], [3.585, 7.179, 11.761], [3.602, 3.586, 11.686], [7.128, 1.741, 12.729], [7.127, 5.43, 12.728], [3.532, 1.834, 12.707], [3.533, 5.338, 12.708], [1.847, 7.177, 13.377], [1.576, 3.584, 13.415], [5.186, 7.178, 13.419], [5.456, 3.584, 13.369], [1.714, 1.783, 14.333], [1.716, 5.384, 14.333], [5.357, 1.793, 14.333], [5.354, 5.374, 14.333], [7.126, 1.398, 15.312], [7.126, 5.748, 15.314], [3.532, 2.169, 15.216], [3.532, 4.973, 15.215], [8.333, 8.372, 16.918], [8.332, 5.954, 16.92], [8.31, 10.757, 17.0], [5.908, 8.374, 16.92], [5.908, 5.955, 16.922], [5.925, 10.758, 16.995], [10.713, 8.3, 16.815], [10.712, 6.027, 16.814], [10.711, 10.758, 16.666], [9.529, 9.562, 18.638], [9.511, 7.163, 18.644], [9.529, 4.764, 18.638], [7.117, 9.552, 18.683], [7.118, 7.163, 18.692], [7.117, 4.773, 18.684], [4.706, 9.562, 18.637], [4.726, 7.163, 18.644], [4.706, 4.764, 18.637], [8.315, 8.36, 20.452], [8.315, 5.965, 20.452], [8.315, 10.756, 20.452], [5.919, 8.36, 20.452], [5.919, 5.965, 20.452], [5.919, 10.756, 20.452], [10.71, 8.36, 20.452], [10.71, 5.965, 20.452], [10.71, 10.756, 20.452], [9.512, 9.558, 22.186], [9.512, 7.162, 22.186], [9.512, 4.767, 22.186], [7.117, 9.558, 22.186], [7.117, 7.162, 22.186], [7.117, 4.767, 22.186], [4.721, 9.558, 22.186], [4.721, 7.162, 22.186], [4.721, 4.767, 22.186]]}, "run_times": ["search of a film's placings with PET-MAD (84 atoms): 86 s on 16 vCPUs (AMD EPYC).", "r²SCAN+rVV10 relaxation of a slab, 5 runs (36 to 84 atoms): 33 to 641 s each on 16 vCPUs (AMD EPYC, Intel Xeon).", "r²SCAN+rVV10 levels of a slab (84 atoms): 186 s on 16 vCPUs (Intel Xeon)."]}